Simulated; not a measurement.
{"formula": "AgZrO(AsO4)", "space_group": "C2/c", "property": "Bader charges", "method": {"name": "r²SCAN, with Bader's analysis of the density", "program": "our DFT code", "known_error": "In our tests on over 100 crystals, our DFT code's and VASP's mean charges of an element differed by 0.01 e in the median, and by about 0.3 e at most, in perchlorates, where our DFT code's match a calculation with all the electrons."}, "notes": ["A Bader charge is not an oxidation state: in a salt it's usually smaller, and in an alloy it also counts how the atoms share the space.", "Our own script averages the atoms' charges, and gives any maximum of the density on a bond between two like atoms of a non-metal or metalloid to those atoms.", "The remaining notes are on the crystal's structure and ground state.", "r²SCAN puts Cu's and Ag's filled d levels too high, so such a compound's gap is typically 0.8 to 1.5 eV too narrow, and can close."], "values": {"mean_charges_e": {"Ag": 0.72, "Zr": 2.75, "As": 2.87, "O": -1.27}, "mean_basin_volumes_Å3": {"Ag": 19.8, "Zr": 10.1, "As": 7.7, "O": 14.9}}, "structure": {"cell": {"a": 7.191, "b": 9.022, "c": 7.657, "beta": 115.51}, "sites": [["Ag", "4e", 0, 0.3226, 0.25], ["Zr", "4a", 0, 0, 0], ["As", "4e", 0, 0.6751, 0.25], ["O", "4e", 0, 0.0717, 0.25], ["O", "8f", 0.0878, 0.2182, 0.6205], ["O", "8f", 0.1844, 0.4393, 0.9018]], "relaxed_in": "r²SCAN", "starting_structure": "a calculated one from the Alexandria database"}, "ground_state": {"method": "r²SCAN", "program": "our DFT code", "energy_above_hull_meV_per_atom": 27, "magnetic_order": "none"}, "run_times": {"this_property": ["Our DFT code, r²SCAN single point with Bader charges (16 atoms, 175 k-points): 11 s on 16 vCPUs (AMD EPYC)."]}}